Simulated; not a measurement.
{"formula": "Y3In3ZrTe8", "space_group": "R-3m", "property": "lattice thermal conductivity", "of": {"temperature_K": 300}, "method": {"name": "the phonons' Boltzmann equation with three-phonon, four-phonon and isotope scattering but none by electrons, and wave-like tunnelling between branches, on forces from r²SCAN+rVV10", "program": "The DFT code, phono3py 4.13 and FourPhonon 1.3, with our own scripts for the force constants", "known_error": "In our test of r²SCAN near 300 K on 44 crystals that are bonded in three dimensions, it lay typically 13% above single crystals' measured values and 50% above polycrystals', and one in ten was off by a factor of 2. None of those was a metal or a magnet, or held hydrogen."}, "notes": ["The crystal is taken as perfectly ordered, and any mixing of its elements on one kind of site, as in a solid solution, would usually lower the conductivity, and greatly if their masses differ widely.", "The conductivity is a mean over directions, for the perfect lattice as it is at 0 K, whether or not that survives to this temperature.", "The force constants were fitted to the forces in 84 randomly displaced supercells, without the long-range forces of Born charges, which need a gap.", "The strongest bonds set the cubic forces' share, which says little of a loosely held atom.", "The carriers' medians are weighted by the heat that each mode carries, and that of the free path needn't be the product of the other two. These medians follow whichever modes still carry the heat, so more scattering can raise them.", "Branches are counted from the lowest at each wavevector.", "The phonons' mesh has 441 wavevectors, and a listed mode's share of the heat is that of all its equivalent wavevectors together. The modes nearest Γ also stand for the longer waves that the mesh misses, so their shares, and those of the lowest frequencies, depend on the mesh.", "Tunnelling between branches is in the conductivity, and is left out of the shares of the heat and of the medians.", "An element's sites are numbered in the order in which the structure lists them.", "The heat capacity and the diffusivity too are the vibrations' alone.", "The supercells' electrons are smeared by 0.2 eV, which weakens any anomaly that comes from the Fermi surface.", "Wavevectors q are in the reciprocal axes of the conventional cell.", "The values leave out spin–orbit coupling."], "caution": "The crystal's structure or ground state is in some doubt; see the notes after the results.", "structure": {"cell": {"a": 8.588, "c": 23.885}, "sites": [["Y", "9d", 0.5, 0, 0.5], ["In", "9e", 0.5, 0, 0], ["Zr", "3b", 0, 0, 0.5], ["Te", "6c", 0, 0, 0.2418], ["Te", "18h", 0.1601, 0.8399, 0.5732]], "relaxed_in": "r²SCAN+rVV10", "starting_structure": "a calculated one from the Alexandria database"}, "values": {"conductivity_W_per_m_K": 1.1, "conductivity_by_axis_W_per_m_K": {"a": 1.3, "b": 1.3, "c": 0.8}, "isotopically_pure_conductivity_W_per_m_K": 1.1, "conductivity_in_100_nm_grains_W_per_m_K": 0.92, "conductivity_by_axis_within_one_100_nm_grain_W_per_m_K": {"a": 1.1, "b": 1.1, "c": 0.65}, "frequency_below_which_heat_is_carried_in_100_nm_grains_cm-1": {"50%": 38, "90%": 143}, "percent_of_heat_by_the_lowest_three_branches_in_100_nm_grains": 59, "lattice_thermal_diffusivity_mm2_per_s": 0.92, "isochoric_heat_capacity_MJ_per_m3_K": 1.2, "heat_carriers": {"median_free_path_nm": 13, "median_speed_km_per_s": 1.5, "median_lifetime_ps": 7.6, "percent_of_heat_capacity_that_carries_half_the_heat": 1.7}, "frequency_below_which_heat_is_carried_cm-1": {"50%": 34, "90%": 136}, "percent_of_heat_by_frequency_cm-1": {"0 to 20": 20, "20 to 40": 44, "40 to 60": 15, "60 to 80": 6, "80 to 100": 3, "100 to 120": 1, "120 to 140": 2, "140 to 160": 7, "over 160": 3}, "percent_of_heat_by_branch": {"1": 25, "2": 22, "3": 19, "4": 4, "5": 3, "6": 1, "7 to 45": 25}, "modes_that_carry_the_most_heat": [{"branch": 1, "at": "q = (0, 1/7, 1/3)", "equivalent_wavevectors": 6, "frequency_cm-1": 12, "speed_km_per_s": 1.5, "lifetime_ps": 120, "percent_of_heat": 5.0}, {"branch": 3, "at": "q = (1/7, 0, 0)", "equivalent_wavevectors": 6, "frequency_cm-1": 21, "speed_km_per_s": 3.4, "lifetime_ps": 16, "percent_of_heat": 4.2}, {"branch": 2, "at": "q = (1/7, 0, 0)", "equivalent_wavevectors": 6, "frequency_cm-1": 13, "speed_km_per_s": 2.2, "lifetime_ps": 30, "percent_of_heat": 3.2}, {"branch": 3, "at": "q = (1/7, 0, 1/3)", "equivalent_wavevectors": 6, "frequency_cm-1": 23, "speed_km_per_s": 2.8, "lifetime_ps": 14, "percent_of_heat": 2.0}, {"branch": 2, "at": "q = (0, 1/7, 1/3)", "equivalent_wavevectors": 6, "frequency_cm-1": 13, "speed_km_per_s": 1.4, "lifetime_ps": 50, "percent_of_heat": 1.9}, {"branch": 2, "at": "q = (1/7, 1/7, 1/3)", "equivalent_wavevectors": 12, "frequency_cm-1": 25, "speed_km_per_s": 2.4, "lifetime_ps": 10, "percent_of_heat": 1.8}, {"branch": 1, "at": "q = (1/7, 0, 0)", "equivalent_wavevectors": 6, "frequency_cm-1": 13, "speed_km_per_s": 2.2, "lifetime_ps": 16, "percent_of_heat": 1.7}, {"branch": 3, "at": "q = (1/7, 1/7, 0)", "equivalent_wavevectors": 6, "frequency_cm-1": 35, "speed_km_per_s": 2.9, "lifetime_ps": 11, "percent_of_heat": 1.5}], "heat_capacity_weighted_anharmonic_linewidth_percent_of_frequency": 2.6, "cubic_forces_at_classical_thermal_displacements_percent_of_harmonic": 22, "four_phonon_percent_of_heat_carrying_phonons_scattering": 11, "tunnelling_percent_of_conductivity": 13}, "ground_state": {"method": "r²SCAN+rVV10", "program": "dft", "energy_above_hull_meV_per_atom": 32, "magnetic_order": "none"}, "notes_on_the_results": {"notes": ["In r²SCAN+rVV10 the crystal has no gap, or one of under 0.1 eV. Heat that electrons carry, which is most of a good metal's, is left out, and so is their scattering of phonons. In our test, InAs, InSb and black phosphorus, whose calculated gaps are under 0.1 eV, came within 13% of their measured conductivities. Cu, TiC and θ-TaN came within 15% of the lattice's part in published calculations that have that scattering, but W was 4 times as high. Al was about 2 to 3.5 times as high as published even without it. TiN, HfN, TaC and NbC, which were checked for their high values, were 4 to 9 times as high as published lattice parts.", "The conductivity would be 13% higher without four-phonon scattering, and unchanged in the relaxation-time approximation.", "Our own correction for the longest sound waves, which phono3py's mesh samples poorly, gives 9% of the conductivity.", "The grains' walls are taken to scatter every phonon. The conductivity in grains includes 0.14 W/(m K) of tunnelling, which was calculated again with the walls' scattering added to the modes' widths. The values by axis within one grain include tunnelling.", "Tunnelling isn't calculated again for the mean values without four-phonon scattering and with one isotope of each element, but is held at 0.14 W/(m K).", "By the fitted force constants, the lowest optical mode at Γ is 37 cm⁻¹, moving the atoms mostly perpendicular to c, with 75% of its kinetic energy on In and 20% on Te (20% on Te2); and the lowest mode of the waves that double the cell, at q = (0, 1/2, 1), is 22 cm⁻¹, with 52% of its kinetic energy on Te (35% on Te2 and 17% on Te1), 31% on In and 17% on Y. Under 40 cm⁻¹ the fit can be off by tens of cm⁻¹, and can hide a weak instability. A mode can be low because its atoms are heavy, so these shares needn't show which atom is held most loosely.", "A separate calculation of its harmonic spectrum, by frozen waves, found no imaginary mode at its own wavevectors.", "The remaining notes are on the crystal's structure and ground state.", "The ground state's bands, in r²SCAN+rVV10, touch or overlap only slightly, and that functional can close a real gap."]}, "run_times": {"this_property": ["Drawing of randomly displaced supercells: 2 s on 4 vCPUs (AMD EPYC).", "r²SCAN+rVV10 single point, 88 runs: from 19 s (45 atoms, 18 k-points) to 99 s (75 atoms, 16 k-points) on 16 vCPUs (AMD EPYC), summing to 72 min.", "phono3py and FourPhonon, phonon Boltzmann transport with three-phonon scattering and randomly sampled four-phonon processes, after a fit of force constants to given forces (15 atoms, 441 three-phonon q-points): 3.3 min on 16 vCPUs (AMD EPYC).", "Together these used 20 vCPU-hours."]}}